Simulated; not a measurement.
{"formula": "PdZrTe2", "space_group": "P3m1", "property": "electric field gradients and quadrupole couplings", "method": {"name": "r²SCAN+rVV10", "program": "dft", "known_error": "In our tests on 74 crystals, 83 quadrupole couplings of various elements lay typically 10% from the measured ones, and within 25% four times in five, though small ones can be far off."}, "notes": ["The gradients are for atoms at rest. Vzz is the tensor's principal value of largest size. A coupling is the size of eQVzz/h, for the isotope's tabulated quadrupole moment Q (Stone, IAEA, INDC(NDS)-0833, 2021). A site's number counts its element's sites in the structure's order.", "Spin–orbit coupling is left out, which can move the gradients at and beside Te. In our tests it moved some heavy elements' by next to nothing, and Bi's in Bi₂Se₃ by over half.", "The remaining notes are on the crystal's structure and ground state.", "Without spin–orbit coupling, a narrow gap in r²SCAN+rVV10 of a compound of Sb, Te, Hg or Tl can be too wide as well as too narrow."], "caution": "The crystal's structure or ground state is in some doubt; see the notes after the results.", "values": {"sites": {"Pd": {"Vzz_1e21_V_per_m2": null}, "Zr": {"Vzz_1e21_V_per_m2": 3.01, "asymmetry": 0.0, "Vzz_axis": "along c", "isotope": "91Zr", "quadrupole_coupling_size_MHz": 12.8, "highest_NQR_line_MHz": 3.85}, "Te1": {"Vzz_1e21_V_per_m2": 24.5, "asymmetry": 0.0}, "Te2": {"Vzz_1e21_V_per_m2": -16.1, "asymmetry": 0.0}}}, "structure": {"cell": {"a": 4.295, "c": 7.012}, "sites": [["Pd", "1a", 0, 0, 0], ["Zr", "1b", "1/3", "2/3", 0.1533], ["Te", "1a", 0, 0, 0.3862], ["Te", "1c", "2/3", "1/3", 0.8443]], "relaxed_in": "r²SCAN+rVV10", "starting_structure": "a guess, made by putting other elements into another crystal's structure, and relaxing or resizing it with learned potentials"}, "ground_state": {"method": "r²SCAN+rVV10", "program": "dft", "energy_above_hull_meV_per_atom": 0, "magnetic_order": "none"}, "notes_on_the_results": {"notes": ["In 10²¹ V/m², Vzz comes out as −2.08 (asymmetry 0.00) at Pd. That isn't given as a value, since it's what is left of large parts that cancel, on which our codes have disagreed.", "The remaining notes are on the crystal's structure and ground state.", "The crystal's relaxation began in space group Cm with 4 atoms in the primitive cell, and ended within 0.03 Å of the higher symmetry of space group P3m1.", "Learned potentials relaxed some other structures of this formula and put them higher, and DFT didn't calculate them, so one may still be lower."]}, "run_times": {"this_property": ["r²SCAN+rVV10 single point with electric field gradients (4 atoms, 384 k-points): 30 s on 4 vCPUs (AMD EPYC)."]}}